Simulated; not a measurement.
{"formula": "PbCuAsS3", "space_group": "Pmn2_1", "property": "elastic stiffness", "method": {"name": "r²SCAN, from the stresses under strains of about 1% with the atoms relaxed, at 0 K", "program": "dft", "known_error": "In our tests of r²SCAN on semiconductors and insulators without moments, the bulk modulus was typically 6% from the measured one (167 crystals), and the shear modulus 4%, mostly too high (57)."}, "notes": ["The constants are the independent ones, in Voigt's notation, with x along a and y in the plane of a and b.", "The first three moduli are a polycrystal's, as Hill's means of Reuss's and Voigt's bounds, and they give the sound speeds and the Debye temperature. The hydrostatic bulk modulus is a single crystal's, in the limit of zero pressure. The minimum conductivity is Cahill's estimate of what vibrations alone would carry in the same solid fully disordered, at high temperature, and isn't the crystal's.", "An elastically stable crystal can still have unstable vibrations.", "The values leave out spin–orbit coupling.", "The remaining notes are on the crystal's structure and ground state.", "r²SCAN puts Cu's and Ag's filled d levels too high, so such a compound's gap is typically 0.6 to 1.1 eV too narrow, and can close.", "With spin–orbit coupling a gap in r²SCAN is usually too narrow, so it needn't be nearer the real one than the gap without."], "caution": "The crystal's structure or ground state is in some doubt; see the notes after the results.", "structure": {"cell": {"a": 7.611, "b": 8.148, "c": 8.961}, "sites": [["Pb", "2a", 0, 0.0483, 0], ["Pb", "2a", 0, 0.4189, 0.3081], ["Cu", "4b", 0.239, 0.226, 0.7304], ["As", "2a", 0, -0.0002, 0.4668], ["As", "2a", 0, 0.5671, 0.8815], ["S", "2a", 0, 0.2472, 0.5828], ["S", "2a", 0, 0.7177, 0.0999], ["S", "4b", 0.2249, 0.0467, 0.304], ["S", "4b", 0.2279, 0.3953, 0.9372]], "relaxed_in": "r²SCAN", "starting_structure": "a measured one from the Crystallography Open Database"}, "values": {"bulk_modulus_GPa": 30.8, "shear_modulus_GPa": 17.2, "young_modulus_GPa": 43.5, "poisson_ratio": 0.27, "elastically_stable": true, "elastic_constants_GPa": {"C11": 72.4, "C12": 21.8, "C13": 28.2, "C22": 47.3, "C23": 19.4, "C33": 34.7, "C44": 25.6, "C55": 21.1, "C66": 17.2}, "density_g_per_cm3": 5.28, "hydrostatic_bulk_modulus_GPa": 29.1, "bulk_modulus_bounds_GPa": [29.1, 32.6], "shear_modulus_bounds_GPa": [15.9, 18.4], "universal_anisotropy_index": 0.92, "bulk_over_shear_modulus": 1.79, "young_moduli_along_x_y_z_GPa": [48.5, 35.7, 20.8], "linear_compressibilities_along_x_y_z_per_TPa": [2.36, 11.7, 20.4], "longitudinal_sound_speed_km_per_s": 3.19, "transverse_sound_speed_km_per_s": 1.8, "mean_sound_speed_km_per_s": 2.01, "debye_temperature_K": 209, "minimum_lattice_thermal_conductivity_W_per_m_K": 0.47}, "measured": ["Measured: density 5.38 g/cm³ (seligmannite, directly measured).", "Measured: density 5.41 g/cm³ (seligmannite, calculated from cell, X-ray cell)."], "ground_state": {"method": "r²SCAN", "program": "dft", "energy_above_hull_meV_per_atom": 7, "magnetic_order": "none"}, "notes_on_the_results": {"notes": ["The remaining notes are on the crystal's structure and ground state.", "The ground state's band edges weren't searched for again with spin–orbit coupling, so its gap with that may be too wide."]}, "run_times": {"this_property": ["r²SCAN relaxation in a fixed cell for the elastic constants, 7 runs (24 atoms, 36 k-points): from 49 s (3 steps) to 6.0 min (7 steps) on 4 vCPUs, summing to 20 min."]}}